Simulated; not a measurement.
{"formula": "NaBaGaSe3", "space_group": "Pnma", "property": "relaxed structure and formation energy", "method": {"name": "r²SCAN+rVV10", "program": "dft"}, "notes": ["The hull is built from a list of measured and predicted phases of these elements, in the same method. Most of those were relaxed by a learned potential and then loosely by DFT, which in a few left the potential's cell as it was.", "A label such as Na1 counts that element's sites, in the structure's order.", "The formation energy is relative to bcc Na, bcc Ba, α-Ga and trigonal Se.", "Our list of phases has no other structure of this formula, so none was compared.", "The gap in r²SCAN+rVV10 is typically 20 to 30% too narrow, by our tests."], "structure": {"cell": {"a": 20.495, "b": 9.146, "c": 7.147}, "sites": [["Na", "4a", 0, 0, 0], ["Na", "4c", 0.0967, 0.25, 0.3417], ["Ba", "8d", 0.1702, 0.511, 0.728], ["Ga", "4c", 0.3092, 0.25, 0.7449], ["Ga", "4c", 0.4566, 0.25, 0.8936], ["Se", "4c", 0.0592, 0.25, 0.7583], ["Se", "4c", 0.2357, 0.25, 1], ["Se", "4c", 0.2452, 0.25, 0.4722], ["Se", "4c", 0.4528, 0.25, 0.228], ["Se", "8d", 0.1124, 0.5513, 0.2649]], "relaxed_in": "r²SCAN+rVV10", "before_relaxation": {"source": "a measured one from the Crystallography Open Database", "space_group": "Pnma", "cell": {"a": 20.461, "b": 9.177, "c": 7.177}, "sites": [["Na", "4a", 0, 0, 0], ["Na", "4c", 0.1007, 0.25, 0.309], ["Ba", "8d", 0.1702, 0.5104, 0.7192], ["Ga", "4c", 0.3103, 0.25, 0.7397], ["Ga", "4c", 0.4582, 0.25, 0.8939], ["Se", "4c", 0.0604, 0.25, 0.7586], ["Se", "4c", 0.2359, 0.25, 0.9921], ["Se", "4c", 0.2473, 0.25, 0.467], ["Se", "4c", 0.4522, 0.25, 0.2251], ["Se", "8d", 0.1116, 0.5529, 0.2658]]}}, "values": {"formation_energy_eV_per_atom": -1.501, "energy_above_hull_meV_per_atom": 0, "cohesive_energy_eV_per_atom": 3.92, "band_gap_eV": 2.27, "gap_is_direct": true, "least_direct_gap_eV": 2.27, "density_g_per_cm3": 4.63, "volume_Å3_per_atom": 27.91, "magnetic_order": "none", "dimensions_of_bonding": 3, "is_polar": false, "nearest_neighbours_Å": {"Ga–Se": 2.35, "Na–Se": 2.83, "Ba–Se": 3.29}, "neighbours": {"Na1": "6 Se (2 at 3.02, 2 at 3.11 and 2 at 3.15 Å) [NaSe₆ octahedron, angles 81 to 99°]", "Na2": "6 Se (5 at 2.83 to 3.18 and 1 at 3.75 Å) and 1 Ga at 3.44 Å [1 more Se at 4.24 Å]", "Ba": "8 Se (7 at 3.29 to 3.53 and 1 at 4.03 Å), 1 Ga at 3.72 Å and 2 Na at 3.95 and 4.00 Å [1 more Se at 4.50 Å]", "Ga1": "4 Se (1 at 2.35, 1 at 2.37 and 2 at 2.43 Å) [GaSe₄ tetrahedron, angles 97 to 115°]", "Ga2": "4 Se (1 at 2.37, 1 at 2.39 and 2 at 2.48 Å) [GaSe₄ tetrahedron, angles 94 to 119°]", "Se1 and Se4": "1 Ga at 2.37 to 2.39 Å, 3 Na at 2.99 to 3.15 Å and 2 Ba at 3.30 to 3.34 Å", "Se2": "1 Ga at 2.37 Å, 4 Ba (2 at 3.34 and 2 at 3.36 Å) and 1 Na at 3.75 Å", "Se3": "1 Ga at 2.35 Å, 1 Na at 3.18 Å and 4 Ba (2 at 3.29 and 2 at 3.38 Å)", "Se5": "2 Ga at 2.43 and 2.48 Å (81° apart), 2 Na at 2.83 and 3.02 Å and 2 Ba at 3.53 and 4.03 Å"}, "shortest_distances_of_other_pairs_Å": {"Ga–Ga": 3.2, "Na–Na": 3.89}, "lowest_mixture_of_other_formulas": [{"formula": "Na4Ga2Se5", "space_group": "P2_1/c", "share_of_atoms": 0.458, "formation_energy_eV_per_atom": -1.1, "structure_is_by_analogy": true}, {"formula": "Ba5Ga2Se8", "space_group": "Cmce", "share_of_atoms": 0.417, "formation_energy_eV_per_atom": -1.884, "structure_is_from": "the Materials Project"}, {"formula": "Ba2Ga2Se5", "space_group": "Pbca", "share_of_atoms": 0.125, "formation_energy_eV_per_atom": -1.531, "structure_is_by_analogy": true}], "energy_above_that_mixture_meV_per_atom": -20}, "measured": ["Measured at an unlisted temperature: a = 20.461 Å, b = 9.177 Å and c = 7.177 Å (Abudurusuli et al., Dalton Transactions, 2018; COD 7047866). The relaxed volume is 0.6% smaller. In the measured cell, the relaxed fractional coordinates put every atom within 0.25 Å of its measured place.", "Measured: volume 28.08 Å³/atom (296 K, diffraction)."], "notes_on_the_results": {"notes": ["DFT reaches this structure both by itself and after a learned potential has taken the relaxation's first steps. No distortion of lower symmetry was looked for, except any that an order of spins or orbitals brings, so the crystal may be unstable against one.", "Through its 6 Se, Na1 shares faces with 2 Ba, edges with 4 Na and 2 Ga, and corners with 2 Na (Na–Se–Na 129°), 6 Ba and 4 Ga. Through its 6 Se, Na2 shares faces with 2 Ba, edges with 2 Na, 4 Ba and 1 Ga, and corners with 2 Na (Na–Se–Na 129°), 2 Ba and 6 Ga. Through its 8 Se, Ba shares faces with 2 Na and 2 Ba, edges with 2 Na, 2 Ba and 4 Ga, and corners with 4 Na, 6 Ba and 2 Ga. Through its 4 Se, Ga1 shares edges with 6 Ba and 1 Ga, and corners with 6 Na. Through its 4 Se, Ga2 shares edges with 3 Na, 2 Ba and 1 Ga, and corners with 4 Na and 4 Ba.", "The relaxed crystal is itself among the listed phases, and the Materials Project or the COD lists a sample in its space group.", "No moments survive from a start with parallel spins.", "The band gap is direct, at Γ."], "on_the_method": {"known_error": "On compounds with a large volume per atom in our tests, it missed measured formation enthalpies by 0.06 eV per atom and volumes by 1.7% on average. Its competing phases and elements may have used any of our builds. Put on one zero, their energies agreed within 0.13 meV per atom in nine of ten, but about one magnetic run in fifty ended in another state."}}, "run_times": {"relaxation_and_ground_state": ["The learned potential PET-MAD, first guess at the structure, which DFT may not use (48 atoms): 17 s on 4 vCPUs (Intel Xeon).", "r²SCAN+rVV10 single point, 3 runs (48 atoms): from 31 s (32 k-points) to 40 s (8 k-points, spin-polarised) on 16 vCPUs (Intel Xeon), summing to 1.7 min.", "r²SCAN+rVV10 relaxation, 2 runs (48 atoms, 6 steps): 29 s (9 k-points) and 52 s (8 k-points) on 16 vCPUs (Intel Xeon).", "r²SCAN+rVV10 single point with band energies, 2 runs (48 atoms, 8 k-points): 25 s (bands at 9 k-points) and 72 s (bands at 39 k-points) on 16 vCPUs (Intel Xeon).", "Together these used 76 vCPU-minutes."]}}